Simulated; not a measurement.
{"subject": "MgZnO₂ with Sn on 3.12% of the Zn sites (6.6×10²⁰ cm⁻³)", "series": ["Dopants on 3.12% of the Zn sites of MgZnO₂ (6.6×10²⁰ cm⁻³)", "Sn on Zn in MgZnO₂"], "host": {"name": "MgZnO₂", "space_group": "Pmc2_1", "conventional_vectors_ang": {"a": [-3.265, 0.0, 0.0], "b": [0.0, 5.614, 0.0], "c": [0.0, 0.0, -5.153]}, "about": "Its lattice was relaxed beforehand in our DFT code, with r²SCAN. It's an ordered model of an alloy whose real crystals are usually disordered.", "conduction_edge_at": "Γ", "valence_edge_at": "Γ"}, "cell": {"about": "One neutral dopant in a periodic cell with the undoped lattice, so the dopants form an ordered array, all of them substitutional, with no pairs, clusters or compensating defects. It doesn't show whether so much can be dissolved, or how much of it would be active in a real sample. In particular, one neutral dopant can't form a negative DX centre by taking another's electron.", "formula": "Mg32Zn31O64Sn", "nearest_dopants_apart_ang": 12.2, "vectors_ang": [[6.529, 0.0, 10.305], [6.529, 0.0, -10.305], [6.529, 11.228, 0.0]]}, "structure": {"method": "r²SCAN in VASP 6.6.1 (our patched build), on a k-mesh of 3×3×3, through Γ, with our own optimiser. PBEsol first relaxed 6 starts with no symmetry in a cell of 64 atoms: the dopant on its site, with its neighbours moved out or in, with a bond broken in either of two ways, and shaken. r²SCAN then relaxed the lowest few there, each with the symmetry that it nearly had, and the best once more with no symmetry and a bond stretched. That search was repeated in a cell of 32 atoms, where free electrons cost more, and its best form, if new, was tried too. The lowest, and up to five others that might be lower at this concentration, were then relaxed in this cell. A form with less symmetry is taken only if it's lower by about 0.03 eV. In r²SCAN, a dopant whose valence differs from the replaced atom's began with a moment, and unless one is given lost it, or was lower without it. A hybrid's own relaxation, which wasn't run, might trap a carrier that this leaves free.", "known_error": "The search can miss a lower form for a dopant with two or more spare electrons. ", "site": "Zn site, beside 4 O", "point_group": "m", "keeps_the_site's_symmetry": true, "dopant's_move_ang": 0.15, "bonds_ang": ["O 2.151", "O 2.160", "O 2.160", "O 2.490"], "the_replaced_atom's_bonds_ang": ["O 1.972", "O 1.983", "O 1.983", "O 1.991"], "atoms_near_the_dopant_ang": ["Sn 0.000 0.000 0.000", "O 0.000 1.979 0.845", "O -1.707 -1.005 0.862", "O 1.707 -1.005 0.862", "O 0.000 -0.008 -2.490", "Zn 0.000 1.931 -2.557", "Mg -1.683 -0.951 -2.580", "Mg 1.683 -0.951 -2.580", "Mg -1.639 2.834 0.147", "Mg 1.639 2.834 0.147", "Mg -1.648 -2.851 0.145", "Mg 1.648 -2.851 0.145", "Zn 3.295 -0.004 0.154", "Zn -3.295 -0.004 0.154", "O 0.000 -0.009 3.327", "Mg -1.647 -0.938 2.821", "Mg 1.647 -0.938 2.821", "Zn 0.000 1.901 2.833", "O -1.633 -2.771 -1.825", "O 1.633 -2.771 -1.825", "O -1.611 2.836 -1.821", "O 1.611 2.836 -1.821", "O 3.250 -0.021 -1.841", "O -3.251 -0.021 -1.841", "O 0.000 -3.720 0.744", "O 3.249 1.887 0.716", "O -3.249 1.887 0.716"]}, "lattice_strain": {"method": "r²SCAN in VASP 6.6.1 (our patched build): the doped cell's stress, less the undoped cell's and corrected for the plane waves' cutoff and the forces left on its atoms, over the host's stiffness. This is the strain that would free the cell, to first order, averaged over the dopant's orientations. It includes the free carriers' own effect. The bands below are at the undoped lattice, and the gap's further change is the undoped host's under this strain, in r²SCAN.", "known_error": "Against measured lattices, for 17 dopants in Si, Ge, diamond, GaAs, GaSb and two oxides, the median error in the strain over the dopants' density was 0.25 Å³, or 9%, with every sign right, which passed our check. In those oxides, Nb's in SrTiO₃ was 1% too large, and Sn's in In₂O₃ 37% too small. It has no layered host.", "mean_linear_strain_percent": 0.26, "by_axis_percent": {"along a": 0.11, "along b": 0.23, "along c": 0.44}, "linear_strain_over_the_dopants'_density_ang3": 3.93, "gap's_further_change_eV": -0.03}, "bands": {"method": "Each method is a self-consistent run in VASP 6.6.1 (our patched build) on the structure above, with a Gaussian smearing of 0.08 eV and no spin–orbit coupling. Our own script unfolds its orbitals by projecting them on the host's Bloch states. A doped cell's band edge is where most of the weight of the host's edge state has gone, so the dopant's own states may lie in the gap beyond it. Where the dopant splits degenerate states, an edge or valley is the mean of those that fold onto one k-point of the cell. Changes are from the same cell with no dopant, and an edge's own shift is against the mean potential at the cores of the host's atoms beyond the dopant's neighbours. A share on an atom is that of the weight within all the atoms' spheres. Carriers count as free where over half of their orbital (or 35%, if that gives a whole number of them) lies on the host's few states nearest the edge, or nearly all on its nearest dozen, and the edge itself holds some. Two filled orbitals that share one such state evenly count as one. The plane waves reach 430 eV, with the PAW files Mg_GW, O_GW, Sn_d and Zn_GW. Levels are from the doped cell's valence edge, and their ranges are over the k-points that were run. The dopant's own are the states with over a quarter of their weight on it, within the energies that were looked at. For these levels, an edge that isn't well defined is taken as the undoped cell's, aligned by the potential at the cores, or, in a cell with no free carriers or partly filled band, as its lowest empty level, if that is higher.", "known_error": "Which of a dopant's carriers are bound, and its own levels, weren't checked against measurements, and one dopant in a cell can't be a mixture of charge states. Mo on 6.25% of In₂O₃'s In sites has no free electrons here in HSE06, though measured Mo-doped films have 2 to 5×10²⁰ cm⁻³. In our tests on F in ZnO and Al in Si, a cutoff of 620 eV with finer grids moved the meta-GGAs' change of gap, Fermi level and mass by at most 1%. For Al in 54 atoms of Si, a finer k-mesh moved HSE06's by 3%, 1% and under 1%. The array's shape matters. For 147 dopants in two shapes of cell, scaled to one concentration, r²SCAN's change of gap differed by a median of 0.012 eV (28% of it), and for one in ten by over 0.04 eV, or more than its own size.", "r²SCAN, a meta-GGA": {"k_mesh": "3×3×3, through Γ", "spin": "It was run without spin.", "outcome": "It gives no free carriers.", "undoped_gap_eV": 2.659, "conduction_edge": {"note": "It isn't well defined, since the dopant spreads its weight over levels that lie well apart.", "split_between": [{"shift_eV": -0.943, "weight_percent": 34}, {"shift_eV": 0.35, "weight_percent": 65}]}, "valence_edge": {"shift_eV": -0.013, "weight_kept_percent": 95, "on_the_dopant_percent": 0.0}, "gap_between_the_cell's_filled_and_empty_bands_at_the_k_points_run_eV": 1.117, "conduction_band_at_the_level_that_one_electron_for_each_dopant_would_reach": {"slope_over_the_undoped_band's": 0.93, "with_only_the_seven_nearest_put_down_to_the_array": 0.91, "with_the_array's_own_slowing": 0.76, "weight_kept_percent": 81, "on_the_dopant_percent": 3.3, "mostly_in_its_shell": "s", "on_the_replaced_atom_when_undoped_percent": 1.0}, "impurity_bands_in_the_gap": [{"mean_eV": 1.87, "range_eV": [1.73, 1.9], "filled_percent": 100, "on_the_dopant_percent": 27, "on_its_neighbours_percent": 54, "can_hold_electrons": 2}], "dopant's_own_levels": [{"shell": "s", "lies": "in the gap", "mean_eV": 1.87, "range_eV": [1.83, 1.9], "filled_percent": 100, "on_the_dopant_percent": 27}], "energies_looked_at_eV": [-1.2, 6.5]}, "TASK, a meta-GGA made for band gaps": {"k_mesh": "3×3×3, through Γ", "spin": "It was run without spin.", "outcome": "It gives no free carriers.", "undoped_gap_eV": 3.782, "conduction_edge": {"note": "It isn't well defined, since the dopant spreads its weight over levels that lie well apart.", "split_between": [{"shift_eV": -1.751, "weight_percent": 17}, {"shift_eV": 0.233, "weight_percent": 81}]}, "valence_edge": {"shift_eV": -0.013, "weight_kept_percent": 95, "on_the_dopant_percent": 0.0, "split_between": [{"shift_eV": -0.23, "weight_percent": 8}, {"shift_eV": -0.032, "weight_percent": 37}, {"shift_eV": 0.029, "weight_percent": 51}]}, "gap_between_the_cell's_filled_and_empty_bands_at_the_k_points_run_eV": 1.9, "conduction_band_at_the_level_that_one_electron_for_each_dopant_would_reach": {"slope_over_the_undoped_band's": 0.93, "with_only_the_seven_nearest_put_down_to_the_array": 0.91, "with_the_array's_own_slowing": 0.79, "weight_kept_percent": 85, "on_the_dopant_percent": 2.7, "mostly_in_its_shell": "p", "on_the_replaced_atom_when_undoped_percent": 1.1}, "impurity_bands_in_the_gap": [{"mean_eV": 2.11, "range_eV": [2.04, 2.13], "filled_percent": 100, "on_the_dopant_percent": 28, "on_its_neighbours_percent": 57, "can_hold_electrons": 2}], "dopant's_own_levels": [{"shell": "s", "lies": "in the gap", "mean_eV": 2.11, "range_eV": [2.04, 2.13], "filled_percent": 100, "on_the_dopant_percent": 28}], "energies_looked_at_eV": [-1.1, 7.5]}, "LAK, a meta-GGA made for gaps and bonding": {"k_mesh": "3×3×3, through Γ", "spin": "It was run without spin.", "outcome": "It gives no free carriers.", "undoped_gap_eV": 2.854, "conduction_edge": {"note": "It isn't well defined, since the dopant spreads its weight over levels that lie well apart.", "split_between": [{"shift_eV": -1.025, "weight_percent": 31}, {"shift_eV": 0.336, "weight_percent": 68}]}, "valence_edge": {"shift_eV": -0.014, "weight_kept_percent": 95, "on_the_dopant_percent": 0.0, "split_between": [{"shift_eV": -0.226, "weight_percent": 7}, {"shift_eV": -0.027, "weight_percent": 31}, {"shift_eV": 0.016, "weight_percent": 57}]}, "gap_between_the_cell's_filled_and_empty_bands_at_the_k_points_run_eV": 1.203, "conduction_band_at_the_level_that_one_electron_for_each_dopant_would_reach": {"slope_over_the_undoped_band's": 0.93, "with_only_the_seven_nearest_put_down_to_the_array": 0.91, "with_the_array's_own_slowing": 0.77, "weight_kept_percent": 82, "on_the_dopant_percent": 3.3, "mostly_in_its_shell": "s", "on_the_replaced_atom_when_undoped_percent": 1.0}, "impurity_bands_in_the_gap": [{"mean_eV": 1.97, "range_eV": [1.84, 2.0], "filled_percent": 100, "on_the_dopant_percent": 29, "on_its_neighbours_percent": 53, "can_hold_electrons": 2}], "dopant's_own_levels": [{"shell": "s", "lies": "in the gap", "mean_eV": 1.97, "range_eV": [1.84, 2.0], "filled_percent": 100, "on_the_dopant_percent": 29}], "energies_looked_at_eV": [-1.2, 6.7]}, "no_result": {"HSE06": "It wasn't run in this cell."}, "agreement": "The methods agree on the number of free carriers."}, "run_times": ["PBEsol relaxation of a doped cell in VASP, 12 runs (32 to 64 atoms): 67 to 581 s each on 8 vCPUs (AMD EPYC, Intel Xeon).", "r²SCAN relaxation of a doped cell in VASP, 11 runs (32 to 128 atoms): 760 to 11,835 s each on 32 vCPUs (AMD EPYC, Intel Xeon).", "r²SCAN relaxation of a doped cell in VASP, 2 runs (32 atoms): 919 to 2,706 s each on 16 vCPUs (AMD EPYC, Intel Xeon).", "r²SCAN bands of the doped cell in VASP (128 atoms): 1,491 s on 32 vCPUs (Intel Xeon).", "r²SCAN bands of the undoped cell in VASP (128 atoms): 1,549 s on 32 vCPUs (Intel Xeon).", "TASK bands of the doped cell in VASP (128 atoms): 1,774 s on 32 vCPUs (AMD EPYC).", "TASK bands of the undoped cell in VASP (128 atoms): 2,037 s on 32 vCPUs (AMD EPYC).", "LAK bands of the doped cell in VASP (128 atoms): 1,502 s on 32 vCPUs (Intel Xeon).", "LAK bands of the undoped cell in VASP (128 atoms): 1,264 s on 32 vCPUs (AMD EPYC).", "r²SCAN stress of the doped cell in VASP (128 atoms): 3,157 s on 32 vCPUs (AMD EPYC).", "r²SCAN stress of the undoped cell in VASP (128 atoms): 3,729 s on 32 vCPUs (AMD EPYC)."]}